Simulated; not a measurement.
{"formula": "SrCa5Se6", "space_group": "C2/m", "property": "Seebeck coefficient against doping and temperature", "of": {"carriers": "electrons"}, "method": {"name": "Boltzmann equation at a constant relaxation time, on HSE06's bands with spin–orbit coupling, as our own script fitted them to its levels and r²SCAN's", "program": "The DFT code and BoltzTraP2 26.3.1", "known_error": "In our only tests with gaps over 1 eV in r²SCAN, on three oxides and TiCoSb, whose gaps reach 2.2 eV, it fell short of all 14 measured coefficients, typically by a third."}, "notes": ["BoltzTraP2 interpolated the bands from 409 k-points that symmetry leaves distinct, and misses further points near the edges by about 2 meV.", "Each mass is that of one parabolic band with as many electrons and the same conductivity or Seebeck coefficient.", "The values without an axis are for grains of all orientations side by side. In so low a symmetry the axes are the conductivity's principal ones, which are found anew at each doping and temperature.", "While one sign of carrier conducts, the coefficient depends on how the relaxation time changes with energy, and not on its length. The second set of values has scattering in proportion to the density of states, which in doped crystals missed measurements by more, nearly always falling short, and sometimes had the wrong sign.", "The highest power factor is sought among the dopings of 10¹⁷ to 10²¹ per cm³ that give the coefficient the carriers' own sign, and leave the Fermi level within 0.5 eV of the gap.", "Doping only moves the Fermi level in the static crystal's bands, which is crude at 10²¹ per cm³. Phonon drag and polarons are left out, and whether the crystal can be so doped or so heated isn't calculated.", "The remaining notes are on the crystal's structure and ground state.", "The gap in r²SCAN+rVV10 is typically 20 to 30% too narrow, by our tests."], "values": {"net_doping_per_cm3": [1e+18, 1e+19, 1e+20, 1e+21], "seebeck_coefficient_microvolt_per_K": {"300 K": [-489, -294, -120, -28], "600 K": [-579, -381, -192, -53], "900 K": [-630, -432, -238, -78]}, "seebeck_coefficient_with_scattering_by_density_of_states_microvolt_per_K": {"300 K": [-440, -247, -88, -16], "600 K": [-532, -335, -152, -31], "900 K": [-584, -386, -196, -47]}, "seebeck_coefficient_by_axis_microvolt_per_K": {"best conducting": {"300 K": [-488, -293, -120, -28], "600 K": [-579, -382, -193, -54], "900 K": [-631, -433, -240, -82]}, "second": {"300 K": [-489, -294, -120, -29], "600 K": [-579, -382, -193, -54], "900 K": [-632, -434, -241, -74]}, "third": {"300 K": [-489, -294, -120, -26], "600 K": [-578, -380, -190, -51], "900 K": [-626, -429, -235, -77]}}, "conductivity_over_relaxation_time_1e18_per_ohm_m_s": {"300 K": [0.073, 0.73, 7.2, 66], "600 K": [0.072, 0.72, 7.1, 65], "900 K": [0.07, 0.7, 7.0, 64]}, "conductivity_over_relaxation_time_by_axis_1e18_per_ohm_m_s": {"best conducting": {"300 K": [0.074, 0.74, 7.3, 71], "600 K": [0.073, 0.73, 7.3, 69], "900 K": [0.072, 0.72, 7.1, 67]}, "second": {"300 K": [0.072, 0.72, 7.2, 68], "600 K": [0.071, 0.71, 7.1, 67], "900 K": [0.07, 0.7, 7.0, 65]}, "third": {"300 K": [0.072, 0.72, 7.2, 60], "600 K": [0.071, 0.71, 7.1, 60], "900 K": [0.069, 0.69, 6.8, 59]}}, "fermi_level_above_the_conduction_band_bottom_eV": {"300 K": [-0.08, -0.02, 0.07, 0.36], "600 K": [-0.22, -0.1, 0.04, 0.36], "900 K": [-0.38, -0.19, 0.0, 0.35]}, "conductivity_mass_in_electron_masses": {"300 K": [0.39, 0.39, 0.39, 0.42], "600 K": [0.39, 0.39, 0.39, 0.43], "900 K": [0.4, 0.4, 0.4, 0.44]}, "seebeck_mass_in_electron_masses": {"300 K": [0.97, 0.97, 0.97, 0.93], "600 K": [0.97, 0.97, 0.97, 0.9], "900 K": [0.96, 0.96, 0.95, 0.9]}, "highest_power_factor_over_relaxation_time_1e10_W_per_m_K2_s": {"300 K": 10, "600 K": 29, "900 K": 49}, "doping_at_that_power_factor_per_cm3": {"300 K": 8e+19, "600 K": 2e+20, "900 K": 3e+20}, "seebeck_coefficient_at_that_power_factor_microvolt_per_K": {"300 K": -132, "600 K": -140, "900 K": -147}, "gap_of_these_bands_eV": 2.83}, "structure": {"cell": {"a": 7.308, "b": 12.658, "c": 7.307, "beta": 109.48}, "sites": [["Sr", "2a", 0, 0, 0], ["Ca", "2d", 0, 0.5, 0.5], ["Ca", "4g", 0, 0.333, 0], ["Ca", "4h", 0, 0.1658, 0.5], ["Se", "4i", 0.256, 0, 0.7452], ["Se", "8j", 0.2447, 0.3295, 0.7458]], "relaxed_in": "r²SCAN+rVV10", "starting_structure": "a calculated one from the Alexandria database"}, "ground_state": {"method": "r²SCAN+rVV10", "program": "dft", "energy_above_hull_meV_per_atom": 8, "magnetic_order": "none"}, "notes_on_the_results": {"notes": ["The bands are r²SCAN's, corrected by a fit to HSE06's own levels at 38 k-points. Near the edges the fit misses a point that is left out of it by about 4 meV, on average.", "The bands have a gap of 2.83 eV, against a gap of 2.38 eV in r²SCAN with spin–orbit coupling.", "Within 0.3 eV of their bottom, the conduction bands have minima at the zone-boundary point k = (0.5, 0.5, −0.5) (2 valleys) and at the zone-boundary point k = (0, 1, 0) (one valley). Here k is in the reciprocal axes of the conventional cell. Valleys with a barrier of under 15 meV between them count as one."]}, "run_times": {"this_property": ["r²SCAN single point, 2 runs (12 atoms): 13 s (36 k-points) and 22 s (5×5×5 k-mesh) on 4 vCPUs (AMD EPYC).", "r²SCAN single point with band energies (12 atoms, 36 k-points, bands at 84 k-points): 15 s on 16 vCPUs (AMD EPYC).", "r²SCAN single point with band energies, 2 runs (12 atoms, 36 k-points): 18 s (bands at 30 k-points) and 23 s (bands at 34 k-points) on 4 vCPUs (AMD EPYC).", "r²SCAN+SOC single point with band energies, 9 runs (12 atoms, 36 k-points): from 14 s (bands at 7 k-points) to 46 s (bands at 67 k-points) on 16 vCPUs, summing to 5.3 min.", "Gaussian-process model of a hybrid's correction to the bands, 3 runs: 1 to 2 s each on 4 vCPUs (AMD EPYC), summing to 5 s.", "HSE06+SOC single point with band energies, 3 runs (12 atoms, 18 k-points, light settings): from 55 s (bands at 9 k-points) to 81 s (bands at 12 k-points) on 32 vCPUs (AMD EPYC), summing to 3.3 min.", "BoltzTraP2, band interpolation and Boltzmann transport (12 atoms, 10 bands, 409 irreducible k-points): 6 s on 4 vCPUs (AMD EPYC).", "BoltzTraP2, band interpolation and search for valleys (12 atoms, 10 bands, 409 irreducible k-points): 4 s on 4 vCPUs (AMD EPYC).", "Together these used 3.3 vCPU-hours."]}}